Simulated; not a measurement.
{"subject": "Diffusion of one Nb adatom on bare NiAl(110)", "series": ["Adatoms on bare NiAl(110), in which the adatom changes", "Nb adatoms on bare faces of compounds and semiconductors, in which the substrate changes"], "substrate": "The cell has Al₃₂Ni₃₂ and one adatom, in 11.43 × 9.90 Å at 125°, and is 21.6 Å high. The slab was cut from the bulk crystal, with 4 atomic layers. The lowest 2 are held at the bulk's places. Its lattice constants are r²SCAN+rVV10's. The clean slab was relaxed in each semilocal method, also from one random shake, which found nothing lower by over 0.02 eV.", "method": {"r²SCAN+rVV10": "Plane-wave PAW in the DFT code, with a cutoff of 510 eV (the middle of a smooth one), 3 × 3 k-points centred on Γ, Gaussian smearing of 0.15 eV extrapolated to zero, and a dipole correction. Spin is collinear, with a free moment. Each site and saddle is converged to 0.03 eV/Å on DFT's own forces, and each saddle's DFT curvature along its path is negative or nearly zero, unless a doubt says otherwise. Forces had an SCF tolerance of 1e-6 eV an atom, which is looser than the default. Each energy had the default, and the program's search for lower electronic states.", "rev-vdW-DF2": "Converged in the same way in the same cell, with a cutoff of 420 eV. r²SCAN+rVV10's points didn't give its barriers, so it had a search of its own, from those paths.", "RPBE": "Converged in the same way in the same cell, with a cutoff of 420 eV. Its points began at r²SCAN+rVV10's, and it had no search of its own for other sites or paths.", "search": "The learned potential PET-OMat-S v1.0.0, corrected to this case's 15 r²SCAN+rVV10 points, proposed the structures. From 5 unlike places it found 2 sites and traced 2 paths between sites. Exchange with the surface's atoms isn't covered. Every energy here is DFT's, but which sites a saddle joins, and the stability of each point in other directions, rest on that corrected potential.", "left_out": "The energies have no zero-point or thermal part, and no spin–orbit coupling. The cell is neutral, and the surface has no defects but those named."}, "known_errors": ["Against 87 measured barriers on flat faces, mostly of metals, r²SCAN+rVV10's median error is 26% (0.08 eV), more often too high than too low, which misses our mark of 20%. Between cases that share an adatom or a substrate and differ by over 0.1 eV, it has the right order in 169 of 186 pairs, with a mean error of 47% of the mean difference. The measurements have errors too, and those of different laboratories sometimes differ severalfold. Only 9 of them aren't on metals (Ge(001), Si(001), TiO2(110), graphene), and there the median error is 31% (0.09 eV), or 26% in PBEsol.", "Against 26 measured adsorption energies of metal atoms, nearly all on metals, r²SCAN+rVV10's median error is 26% (0.53 eV; always guessing the measured median gives 15%), and it binds too strongly in 21. That misses our mark of 10%.", "A harder search from other starts, begun on another potential, was made for 19 random cases of this sort (4 slower ones, on the less symmetric faces above all, had not ended, and may do worse). It changed 1 of 18 barriers by over 0.03 eV (+0.12 eV), and 3 more had a value in only one of the searches. Rearranged structures are only met by chance, and it met one over 0.1 eV below the usual search's lowest in 4 of those cases. In one its lowest site was 0.1 eV (3%) lower.", "Thicker or wider slabs of this sort weren't tried with an adatom."], "meanings": "An adsorption energy is from the clean slab and the free atom, and is negative where the atom binds. A barrier for hopping is the highest saddle on the lowest route that was found from the adatom's lowest site to a copy of it, less that site's energy. A structure counts as rearranged, and not as a site, if an atom of the slab has left its place, or if the adatom lies over 2 Å below where it would touch the slab from above (by covalent radii).", "energies_eV": {"barrier for hopping, in the easiest direction": {"r²SCAN+rVV10": 0.536, "rev-vdW-DF2": 0.7, "RPBE": 0.556}, "barrier for hopping, in any other direction": {"r²SCAN+rVV10": 0.798, "rev-vdW-DF2": 0.918, "RPBE": 0.717}, "adsorption energy": {"r²SCAN+rVV10": -4.299, "rev-vdW-DF2": -4.816, "RPBE": -3.922}}, "agreement_between_methods": ["The barrier for hopping spans 0.164 eV among these 3 methods, or 27% of their mean size.", "The adsorption energy spans 0.894 eV among these 3 methods, or 21% of their mean size.", "They agree on the sign of each energy that more than one of them gives."], "rates_per_second": {"about": "At 25, 100, 250 and 400 °C, for crossing one copy of that saddle from the site that its barrier counts from, by transition-state theory with no tunnelling or recrossing. Every method takes r²SCAN+rVV10's prefactors, which treat the adatom alone, on a held slab, as a quantum harmonic oscillator. The prefactors haven't been checked against measurements, and an error of 0.1 eV in a barrier changes a rate 49-fold at 25 °C and 5.6-fold at 400 °C.", "hopping, in the easiest direction": {"prefactor": "1.5e13, 1.5e13, 1.5e13, 1.5e13 (from vibrations of 4.0, 4.2 and 5.9 THz at the site, and 1.2 and 5.5 THz across the saddle)", "r²SCAN+rVV10": "1.3e4, 8.8e5, 1.0e8, 1.5e9", "rev-vdW-DF2": "2.3e1, 5.4e3, 2.7e6, 8.6e7", "RPBE": "6.2e3, 4.7e5, 6.6e7, 1.0e9", "fastest_over_slowest": "5.9e2, 1.6e2, 38, 17"}, "hopping, in any other direction": {"prefactor": "5.8e12, 5.7e12, 5.7e12, 5.7e12 (from vibrations of 4.0, 4.2 and 5.9 THz at the site, and 3.6 and 4.9 THz across the saddle)", "r²SCAN+rVV10": "1.9e-1, 9.6e1, 1.2e5, 6.0e6", "rev-vdW-DF2": "1.8e-3, 2.3e0, 8.1e3, 7.6e5", "RPBE": "4.4e0, 1.2e3, 7.0e5, 2.4e7", "fastest_over_slowest": "2.5e3, 5.2e2, 86, 32"}}, "routes_in_r²SCAN+rVV10": {"barrier for hopping, in the easiest direction": "The route runs along [001]. On the corrected potential the route has 1 move, of 2.9 Å, and advances by (2.9, 0.0) Å.", "barrier for hopping, in any other direction": "The route runs across [001]. On the corrected potential the route has 2 moves, of 2.5 and 2.5 Å, and advances by (0.0, 4.0) Å."}, "sites_and_saddles_in_r²SCAN+rVV10": {"lowest site": {"nearest_neighbours_A": "2 Ni at 2.32, 2 Al at 2.62", "height_over_the_clean_slab's_outermost_atom_A": 1.53, "most_displaced_atom_of_the_slab": "Ni, by 0.29 Å", "adatom's_Bader_charge_e": -0.1, "adatom's_Hirshfeld_moment_muB": 0.0, "change_in_the_work_function_eV": -0.99, "atoms_around_the_adatom_A": "Nb 0.00 0.00 0.00; Ni -1.69 0.00 -1.59; Ni 1.69 0.00 -1.59; Al 0.00 -2.12 -1.55; Al 0.00 2.12 -1.55; Al 0.00 0.00 -3.47; Al -2.88 -2.05 -1.50; Al 2.88 -2.05 -1.50; Al -2.88 2.05 -1.50; Al 2.88 2.05 -1.50"}, "saddle of the hop in the easiest direction": {"energy_over_the_lowest_site_eV": 0.536, "nearest_neighbours_A": "1 Ni at 2.22", "height_over_the_clean_slab's_outermost_atom_A": 1.8, "most_displaced_atom_of_the_slab": "Ni, by 0.23 Å", "adatom's_Bader_charge_e": 0.51, "adatom's_Hirshfeld_moment_muB": 2.4, "cell's_moment_muB": 2.64, "change_in_the_work_function_eV": -1.07, "adatom's_rough_share_of_the_motion_along_the_path": 0.9, "atoms_around_the_adatom_A": "Nb 0.00 0.00 0.00; Ni 0.00 0.02 -2.22; Al 1.41 -2.04 -1.76; Al -1.41 -2.04 -1.76; Al 1.41 2.07 -1.76; Al -1.41 2.07 -1.76; Ni 2.76 0.01 -1.93; Ni -2.76 0.02 -1.93"}, "saddle of the hop in another direction": {"energy_over_the_lowest_site_eV": 0.798, "nearest_neighbours_A": "2 Al at 2.56, 1 Ni at 2.62, 1 Ni at 2.71", "height_over_the_clean_slab's_outermost_atom_A": 1.82, "most_displaced_atom_of_the_slab": "Al, by 0.24 Å", "adatom's_Bader_charge_e": -0.01, "adatom's_Hirshfeld_moment_muB": 2.36, "cell's_moment_muB": 2.96, "change_in_the_work_function_eV": -0.96, "adatom's_rough_share_of_the_motion_along_the_path": 0.92, "atoms_around_the_adatom_A": "Nb 0.00 0.00 0.00; Al -1.59 0.08 -2.00; Al 1.59 0.08 -2.00; Ni 0.00 -1.86 -1.84; Ni 0.00 1.99 -1.85; Ni 0.00 0.07 -3.96; Ni -2.91 -1.98 -1.99; Ni 2.91 -1.98 -1.99; Ni -2.92 2.12 -2.00; Ni 2.92 2.12 -2.00"}}, "in_the_other_searches": {"rev-vdW-DF2": {"lowest site": {"nearest_neighbours_A": "2 Ni at 2.33, 2 Al at 2.63", "size_of_the_adatom's_moment_muB": 0.0}, "saddle of the easiest hop": {"nearest_neighbours_A": "1 Ni at 2.20", "size_of_the_adatom's_moment_muB": 0.0}}}, "clean_surface": {"work_function_eV": {"r²SCAN+rVV10": 4.87, "rev-vdW-DF2": 4.87, "RPBE": 4.61}, "top_layer's_d_band_centre_from_the_Fermi_level_eV": {"r²SCAN+rVV10": {"Ni": -1.64}}}, "free_atom": {"moment_muB": {"r²SCAN+rVV10": 5.0, "rev-vdW-DF2": 5.0, "RPBE": 5.0}, "has_fractional_occupations_in": ["rev-vdW-DF2"]}, "run_times": ["r²SCAN+rVV10 relaxation of a clean slab (64 atoms): 407 s on 16 vCPUs (AMD EPYC).", "search for sites and paths on the learned potential PET-OMat-S v1.0.0 (65 atoms): 84 s on 8 vCPUs (Intel Xeon).", "r²SCAN+rVV10 single points that steer the search in the DFT code, 3 runs (65 atoms): 10 to 18 s each on one H100.", "search for sites and paths on the learned potential PET-OMat-S v1.0.0, corrected to the DFT points so far, 5 runs (65 atoms): 87 to 188 s each on 8 vCPUs (AMD EPYC, Intel Xeon).", "r²SCAN+rVV10 points that settle a minimum, and its search for lower states, in the DFT code, 2 runs (65 atoms): 30 to 59 s each on one H100.", "r²SCAN+rVV10 points that settle a saddle, and its search for lower states, in the DFT code, 2 runs (65 atoms): 41 to 47 s each on one H100.", "r²SCAN+rVV10 single point of a clean slab, with the search for lower states, in the DFT code (64 atoms): 502 s on 16 vCPUs (AMD EPYC).", "r²SCAN+rVV10 states of a free atom in the DFT code (1 atoms): 89 s on 8 vCPUs (AMD EPYC).", "r²SCAN+rVV10 single points for the adatom's vibrations in the DFT code, 3 runs (65 atoms): 25 to 30 s each on one H100.", "rev-vdW-DF2 relaxation of a clean slab, 2 runs (64 atoms): 36 to 160 s each on 16 vCPUs (AMD EPYC).", "rev-vdW-DF2 single point of a clean slab, with the search for lower states, in the DFT code (64 atoms): 246 s on 16 vCPUs (Intel Xeon).", "rev-vdW-DF2 states of a free atom in the DFT code (1 atoms): 267 s on 8 vCPUs (AMD EPYC).", "rev-vdW-DF2 points that settle a minimum, and its search for lower states, in the DFT code (65 atoms): 33 s on one H100.", "rev-vdW-DF2 points that settle a saddle, and its search for lower states, in the DFT code, 2 runs (65 atoms): 50 to 63 s each on one H100.", "rev-vdW-DF2 single points that steer the search in the DFT code (65 atoms): 13 s on one H100.", "RPBE relaxation of a clean slab, 2 runs (64 atoms): 27 to 177 s each on 16 vCPUs (AMD EPYC).", "RPBE single point of a clean slab, with the search for lower states, in the DFT code (64 atoms): 148 s on 16 vCPUs (AMD EPYC).", "RPBE states of a free atom in the DFT code (1 atoms): 17 s on 8 vCPUs (AMD EPYC).", "RPBE points that settle a minimum, and its search for lower states, in the DFT code (65 atoms): 43 s on one H100.", "RPBE points that settle a saddle, and its search for lower states, in the DFT code, 2 runs (65 atoms): 51 to 94 s each on one H100."]}